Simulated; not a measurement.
{"formula": "YbAl2S4", "space_group": "Cccm", "property": "spin–orbit splittings at the band edges", "method": {"name": "r²SCAN with spin–orbit coupling", "program": "dft", "known_error": "In our tests on 11 semiconductors with no atom heavier than tellurium, r²SCAN's split-off energies were typically 5% under the measured ones (in Carrier and Wei, arXiv:cond-mat/0403409), while its gaps are usually too narrow, and its spin splittings have had only one test against measurement (Sakano et al., arXiv:1205.3005)."}, "notes": ["The bands, and so the gap, were made self-consistent with spin–orbit coupling, with no atom moved.", "The crystal has an inversion, which with time reversal keeps every level twofold, so no band's spins are split.", "Coordinates of k are in the reciprocal axes of the conventional cell.", "The remaining notes are on the crystal's structure and ground state.", "r²SCAN binds trivalent Yb too weakly, by about 0.6 eV for each Yb atom beyond its usual error, and divalent YbCl₂ by 0.4, in our tests against measurement.", "r²SCAN puts ytterbium's filled 4f states too high, so the real gap may be much wider than r²SCAN's.", "With spin–orbit coupling a gap in r²SCAN is usually too narrow, so it needn't be nearer the real one than the gap without."], "values": {"r²SCAN_gap_without_the_coupling_eV": 1.06, "r²SCAN_gap_with_the_coupling_eV": 0.57, "valence_top_at": "near k = (0.25, 1, 0)", "conduction_bottom_at": "Γ", "valence_spin_splitting_meV": 0, "valence_spin_splitting_coefficient_α_eV_Å": 0, "conduction_spin_splitting_meV": 0, "conduction_spin_splitting_coefficient_α_eV_Å": 0}, "structure": {"cell": {"a": 5.947, "b": 10.077, "c": 10.096}, "sites": [["Yb", "4a", 0, 0, 0.25], ["Al", "8l", 0.0013, 0.2633, 0], ["S", "8k", 0.25, 0.25, 0.1689], ["S", "8l", 0.2298, 0.918, 0]], "relaxed_in": "r²SCAN", "starting_structure": "a guess, made by putting other elements into another crystal's structure, and relaxing or resizing it with learned potentials"}, "ground_state": {"method": "r²SCAN", "program": "dft", "energy_above_hull_meV_per_atom": 1, "magnetic_order": "none"}, "notes_on_the_results": {"notes": ["Without the coupling, neither edge is a threefold level that lies clear of the other bands, so no split-off energy is given."]}, "run_times": {"this_property": ["r²SCAN+SOC single point with band energies (14 atoms, 32 k-points, with a search for the band edges over many further k-points): 15 s on 16 vCPUs (Intel Xeon)."]}}